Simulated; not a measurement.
{"formula": "Sr3MgGeN4", "space_group": "Pnna", "property": "relaxed structure and formation energy", "method": {"name": "r²SCAN", "program": "dft", "known_error": "On compounds other than oxides and halides in our tests, it missed measured formation enthalpies by 0.06 eV per atom and volumes by 1.6% on average. Its competing phases and elements may have used any of our builds. Put on one zero, their energies agreed within 0.13 meV per atom in nine of ten, but about one magnetic run in fifty ended in another state."}, "notes": ["A learned potential took the relaxation's first steps, and DFT finished it. No distortion of lower symmetry was looked for, except any that an order of spins or orbitals brings, so the crystal may be unstable against one.", "The hull is built from a list of measured and predicted phases of these elements, in the same method. Most of those were relaxed by a learned potential and then loosely by DFT, which in a few left the potential's cell as it was.", "A label such as Sr1 counts that element's sites, in the structure's order.", "The formation energy is relative to fcc Sr (ferromagnetic in r²SCAN, unlike the real metal; the moments lower that metal by about 8 meV per Sr atom), hcp Mg, diamond Ge and N₂ molecules.", "Our list of phases has no other structure of this formula, so none was compared.", "The gap in r²SCAN is typically 20 to 30% too narrow, by our tests."], "structure": {"cell": {"a": 5.94, "b": 10.328, "c": 9.613}, "sites": [["Sr", "4c", 0.25, 0, 0.0925], ["Sr", "8e", 0.1127, 0.1532, 0.4094], ["Mg", "4d", 0.6576, 0.25, 0.25], ["Ge", "4c", 0.25, 0, 0.7681], ["N", "8e", 0.0152, 0.0839, 0.6641], ["N", "8e", 0.1175, 0.6364, 0.6284]], "relaxed_in": "r²SCAN", "before_relaxation": {"source": "a measured one from the Crystallography Open Database", "space_group": "Pnna", "cell": {"a": 5.939, "b": 10.32, "c": 9.618}, "sites": [["Sr", "4c", 0.25, 0, 0.0942], ["Sr", "8e", 0.1126, 0.1537, 0.41], ["Mg", "4d", 0.6575, 0.25, 0.25], ["Ge", "4c", 0.25, 0, 0.7688], ["N", "8e", 0.0166, 0.0837, 0.6638], ["N", "8e", 0.1181, 0.6365, 0.6282]]}}, "values": {"formation_energy_eV_per_atom": -0.849, "energy_above_hull_meV_per_atom": 0, "cohesive_energy_eV_per_atom": 4.2, "band_gap_eV": 1.98, "gap_is_direct": true, "least_direct_gap_eV": 1.98, "density_g_per_cm3": 4.68, "volume_Å3_per_atom": 16.38, "magnetic_order": "none", "dimensions_of_bonding": 3, "is_polar": false, "nearest_neighbours_Å": {"Ge–N": 1.9, "Mg–N": 2.08, "Sr–N": 2.59}, "neighbours": {"Sr1": "6 N (2 at 2.62, 2 at 2.67 and 2 at 2.95 Å)", "Sr2": "6 N (4 at 2.59 to 2.66, 1 at 3.03 and 1 at 3.42 Å), 1 Ge at 3.17 Å and 2 Mg at 3.26 and 3.43 Å [1 more N at 3.69 Å]", "Mg": "4 N (2 at 2.08 and 2 at 2.13 Å) [MgN₄, with angles of 91, 102, 119 and 132°]", "Ge": "4 N (2 at 1.90 and 2 at 1.92 Å) [GeN₄ tetrahedron, angles 104 to 117°]", "N1": "1 Ge at 1.92 Å, 1 Mg at 2.08 Å and 4 Sr at 2.59 to 2.95 Å", "N2": "1 Ge at 1.90 Å, 1 Mg at 2.13 Å and 5 Sr (3 at 2.59 to 2.67, 1 at 3.03 and 1 at 3.42 Å)"}, "shortest_distances_of_other_pairs_Å": {"Mg–Ge": 2.65, "Sr–Ge": 3.12, "Sr–Sr": 3.44}, "lowest_mixture_of_other_formulas": [{"formula": "Sr4GeN4", "space_group": "P2_1/c", "share_of_atoms": 0.667, "formation_energy_eV_per_atom": -0.789, "structure_is_from": "OQMD"}, {"formula": "SrMg3GeN4", "space_group": "I4_1/a", "share_of_atoms": 0.333, "formation_energy_eV_per_atom": -0.9, "structure_is_by_analogy": true}], "energy_above_that_mixture_meV_per_atom": -23}, "measured": ["Measured at an unlisted temperature: a = 5.939 Å, b = 10.320 Å and c = 9.618 Å (Park et al., Journal of Alloys and Compounds 360, 85, 2003; COD 1533958). The relaxed volume is the same. In the measured cell, the relaxed fractional coordinates put every atom within 0.02 Å of its measured place.", "Measured: volume 16.37 Å³/atom (diffraction)."], "notes_on_the_results": {"notes": ["Through its 6 N, Sr1 shares faces with 2 Sr, edges with 4 Sr and 3 Ge, and corners with 8 Sr (Sr–N–Sr 119 to 160°) and 6 Mg. Through its 6 N, Sr2 shares a face with 1 Sr, edges with 6 Sr, 2 Mg and 1 Ge, and corners with 6 Sr (Sr–N–Sr 119 to 160°), 2 Mg and 4 Ge. Through its 4 N, Mg shares edges with 4 Sr and 2 Ge, and corners with 10 Sr. Through its 4 N, Ge shares edges with 5 Sr and 2 Mg, and corners with 8 Sr.", "The relaxed crystal is itself among the listed phases, one from the Materials Project, and the Materials Project or the COD lists a sample in its space group.", "No moments survive from a start with parallel spins.", "The band gap is direct, at Γ."]}, "run_times": {"relaxation_and_ground_state": ["The learned potential PET-MAD, first guess at the structure, which DFT may not use (36 atoms): 14 s on 4 vCPUs (AMD EPYC).", "r²SCAN single point (36 atoms, 16 k-points, spin-polarised): 46 s on 4 vCPUs (AMD EPYC).", "r²SCAN single point (36 atoms, 72 k-points): 12 s on 16 vCPUs (AMD EPYC).", "r²SCAN relaxation (36 atoms, 16 k-points, 4 steps): 14 s on 16 vCPUs (AMD EPYC).", "r²SCAN single point with band energies (36 atoms, 16 k-points, bands at 54 k-points): 23 s on 16 vCPUs (AMD EPYC).", "r²SCAN single point with band energies (36 atoms, 16 k-points, bands at 4 k-points): 25 s on 4 vCPUs (AMD EPYC).", "Together these used 19 vCPU-minutes."]}}